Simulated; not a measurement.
{"formula": "Ho2ReC2", "space_group": "Pnma", "property": "vacancy", "of": {"defect": "Ho vacancy", "site": ["Ho", "4c", 0.0334, 0.25, 0.216], "charge": 0}, "method": {"name": "r²SCAN supercell, relaxed in a fixed cell", "program": "our DFT code", "known_error": "In 25 pure metals the vacancy's energy was 0.3 eV from the measured one on average and up to 1.1 eV off; no alloy or metallic compound was checked, and of magnetic compounds only two oxides, whose O vacancies were 0.3 and 0.9 eV too high."}, "notes": ["It is in a supercell of 80 atoms that repeats every 11.8 Å.", "The 4f electrons of Ho are held in the core, so their moments are left out, and their number can't change beside a vacancy.", "In the compound the chemical potential of Ho is at most its element's, and wherever it is lower, the vacancy costs less by as much.", "An element's sites are numbered in the order in which the structure lists them.", "The values leave out spin–orbit coupling.", "The remaining notes are on the crystal's structure and ground state.", "Ho is calculated as trivalent, with its 4f electrons held in the core, so their moment and levels are left out. Its PAW file is pslibrary's, regenerated with an added f projector that was set by agreement with VASP.", "The ground state's values with spin–orbit coupling are our DFT code's without it, plus the changes that VASP finds in r²SCAN, since our DFT code can't add it with our PAW files that hold 4f electrons in the core."], "values": {"formation_energy_with_its_atom_put_in_its_element_eV": 4.61, "the_same_with_no_atom_moved_eV": 5.16, "element_as": "hcp Ho (space group P6_3/mmc; taken without spin, though weak 5d moments would lower that metal by about 20 meV per atom in r²SCAN with 4f frozen)", "change_of_net_moment_without_4f_moments_muB": 0.0}, "structure": {"cell": {"a": 6.526, "b": 5.073, "c": 9.798}, "sites": [["Ho", "4c", 0.0334, 0.25, 0.216], ["Ho", "4c", 0.1793, 0.25, 0.5565], ["Re", "4c", 0.2202, 0.25, 0.8662], ["C", "4c", 0.3225, 0.25, 0.049], ["C", "4c", 0.4528, 0.25, 0.7409]], "relaxed_in": "r²SCAN", "starting_structure": "a calculated one from the Materials Project"}, "ground_state": {"method": "r²SCAN", "program": "our DFT code", "energy_above_hull_meV_per_atom": 0, "magnetic_order_without_4f_moments": "none"}, "notes_on_the_results": {"notes": ["Of the sites that DFT relaxed, the cheapest is Ho1.", "Relaxing moves the nearest atoms: 4 C by 0.02 to 0.16 Å outwards.", "A learned potential (PET-OMat) gave DFT its first guesses, and found no other low minimum by pushing the atoms around this vacancy. Also relaxed: Ho2, 0.53 eV higher (its largest move is C's 0.22 Å). That comparison is only on the relaxation's coarser k-points."]}, "run_times": {"this_property": ["The learned potential PET-OMat, relaxations of a supercell with a vacancy (79 atoms, 2 defect positions): 51 s on 16 vCPUs (Intel Xeon).", "Our DFT code, r²SCAN relaxation in a fixed cell, 4 runs (16 k-points): from 69 s (79 atoms, 6 steps) to 9.1 min (79 atoms, spin-polarised, 2 steps) on 16 vCPUs (Intel Xeon), summing to 14 min.", "Our DFT code, r²SCAN single point, 8 runs: from 56 s (20 atoms, 500 k-points) to 31 min (79 atoms, 16 k-points, spin-polarised) on 16 vCPUs (Intel Xeon), summing to 77 min.", "Our DFT code, r²SCAN single point (20 atoms, 64 k-points): 27 s on 4 vCPUs (Intel Xeon).", "Together these used 24 vCPU-hours.", "Its runs, timed or not, include those on the perfect crystal, but not any shared ones behind its element's energy."]}}